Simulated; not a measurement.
{"formula": "Ca4Mg3", "space_group": "P6/mmm", "property": "electric field gradients and quadrupole couplings", "method": {"name": "r²SCAN", "program": "dft", "known_error": "In our tests on 74 crystals, 83 quadrupole couplings of various elements lay typically 10% from the measured ones, and within 25% four times in five, though small ones can be far off."}, "notes": ["The gradients are for atoms at rest. Vzz is the tensor's principal value of largest size. A coupling is the size of eQVzz/h, for the isotope's tabulated quadrupole moment Q (Stone, IAEA, INDC(NDS)-0833, 2021). A site's number counts its element's sites in the structure's order."], "caution": "Some of these results are doubtful; see the notes after them.", "values": {"sites": {"Ca1": {"Vzz_1e21_V_per_m2": -0.42, "asymmetry": 0.0, "isotope": "43Ca", "quadrupole_coupling_size_MHz": 0.409, "highest_NQR_line_MHz": 0.088}, "Ca2": {"Vzz_1e21_V_per_m2": 2.22, "asymmetry": 0.0, "isotope": "43Ca", "quadrupole_coupling_size_MHz": 2.19, "highest_NQR_line_MHz": 0.469}, "Mg": {"Vzz_1e21_V_per_m2": 0.62, "asymmetry": 0.96, "Vzz_axis": "along c", "isotope": "25Mg", "quadrupole_coupling_size_MHz": 2.98, "highest_NQR_line_MHz": 0.793}}}, "structure": {"cell": {"a": 6.362, "c": 6.707}, "sites": [["Ca", "2c", "1/3", "2/3", 0], ["Ca", "2e", 0, 0, 0.2542], ["Mg", "3g", 0.5, 0, 0.5]], "relaxed_in": "r²SCAN", "starting_structure": "a calculated one from the Alexandria database"}, "ground_state": {"method": "r²SCAN", "program": "dft", "energy_above_hull_meV_per_atom": 58, "magnetic_order": "none"}, "notes_on_the_results": {"notes": ["At Mg, a coarser mesh of k-points changes the gradient by 7%.", "At Ca1 and Ca2, a coarser mesh of k-points may change the gradient by up to a quarter, or by 0.04 × 10²¹ V/m² where it is small.", "Where the asymmetry is near 1, Vzz's sign and axis say little.", "The remaining notes are on the crystal's structure and ground state.", "Another structure of this formula, one from Alexandria in space group R-3, lies 23 meV per atom below the crystal."]}, "run_times": {"this_property": ["r²SCAN single point with electric field gradients (7 atoms, 2,028 k-points): 10 s on 16 vCPUs (Intel Xeon).", "r²SCAN single point with electric field gradients (7 atoms, 10×10×10 k-mesh): 20 s on 4 vCPUs (Intel Xeon).", "Together these used 4.0 vCPU-minutes."]}}